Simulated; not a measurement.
{"formula": "Hf5NbRu4", "space_group": "P4/mmm", "property": "Mössbauer parameters", "of": {"nucleus": "99Ru"}, "method": {"name": "r²SCAN", "program": "dft", "known_error": "In our tests its isomer shifts missed 11 measured ones by 0.06 mm/s on average, of a range of 1.9."}, "notes": ["The parameters are for atoms at rest. Velocities are for the γ ray of 89.4 keV. The coupling is eQVzz, for the excited level's tabulated quadrupole moment Q of +231 mb (Stone, IAEA, INDC(NDS)-0833, 2021). A site's number counts its element's sites in the structure's order.", "The isomer shift is against Ru metal, from the density at the nucleus by a straight line that is fitted to the measured shifts of 11 sites. Four of those are complex ions, which we calculated in salts of our own choice. We haven't compared this nucleus's calculated couplings with measured ones.", "Spin–orbit coupling is left out, which can move the gradients at and beside Hf. In our tests it moved some heavy elements' by next to nothing, and Bi's in Bi₂Se₃ by over half."], "values": {"sites": {"Ru1": {"isomer_shift_mm_per_s": -0.09, "quadrupole_coupling_mm_per_s": -0.04, "Vzz_1e21_V_per_m2": -0.49, "asymmetry": 0, "Vzz_axis": "along c"}, "Ru2": {"isomer_shift_mm_per_s": -0.08, "quadrupole_coupling_mm_per_s": -0.09, "Vzz_1e21_V_per_m2": -1.15, "asymmetry": 0, "Vzz_axis": "along c"}}, "mean_isomer_shift_mm_per_s": -0.09}, "structure": {"cell": {"a": 3.232, "c": 16.715}, "sites": [["Hf", "1a", 0, 0, 0], ["Hf", "2g", 0, 0, 0.1938], ["Hf", "2g", 0, 0, 0.3867], ["Nb", "1d", 0.5, 0.5, 0.5], ["Ru", "2h", 0.5, 0.5, 0.0965], ["Ru", "2h", 0.5, 0.5, 0.2894]], "relaxed_in": "r²SCAN", "starting_structure": "a calculated one from the Alexandria database"}, "ground_state": {"method": "r²SCAN", "program": "dft", "energy_above_hull_meV_per_atom": 21, "magnetic_order": "none"}, "notes_on_the_results": {"notes": ["By Löwdin's projections, Ru1's d orbitals hold 7.42 electrons, and dxy + dx²−y² − (dxz + dyz)/2 − dz² is −0.01, with z along the axis of Vzz; Ru2's d orbitals hold 7.41 electrons, and dxy + dx²−y² − (dxz + dyz)/2 − dz² is −0.01, with z along the axis of Vzz. These counts move charge from anions to cations, so they compare only between sites with like neighbours, and to about 0.03 electron. A positive imbalance makes Vzz more positive, but uneven p orbitals, which aren't counted, often outweigh it."]}, "run_times": {"this_property": ["r²SCAN single point with electric field gradients, 2 runs (10 atoms): 17 s (1,176 k-points) and 26 s (2,352 k-points) on 16 vCPUs (AMD EPYC).", "r²SCAN single point (10 atoms, 484 k-points): 34 s on 4 vCPUs (AMD EPYC).", "Together these used 14 vCPU-minutes."]}}